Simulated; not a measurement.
{"formula": "C4H7N3O2", "space_group": "P2_1/c", "property": "orbital make-up of the electronic states", "method": {"name": "r²SCAN+rVV10, with Löwdin's projections of the states", "program": "our DFT code", "known_error": "In our tests on 61 crystals, our DFT code and VASP agreed within 0.05 eV on a centre and 1 point on a share nine times in ten, but another choice of orbitals often changes a share by 10 to 60% of itself, and typically moves a centre by 0.1 eV, or by 0.3 for an early metal's d and 0.7 for a metal's p."}, "notes": ["Our DFT code projects the states on free atoms' orbitals, made orthogonal by Löwdin's method, and our own script averages over energy, so counts and shares are approximate.", "A shell's centre is the mean energy of the middle 80% of its filled states, over all its element's atoms, and its marks are the means around their 10% and 90% points. Its count includes its share of the bonds, so a formally empty shell has one too.", "Energies are from the valence-band top, and states are counted down to −12 eV. A shell may have gaps between its marks, so its centre is a mean and needn't be a level. Weight in a distant band can pull a mark far out, and the centre too.", "The shares of the highest filled and the lowest empty state are means over any states that are degenerate with them. Those within 0.3 eV can differ, since a flatter band nearby can outweigh that state.", "The rest of the states lies in shells that aren't named, such as most elements' outer s, or in no orbital, as between the atoms.", "The remaining notes are on the crystal's structure and ground state.", "In a crystal of molecules, the gap in r²SCAN+rVV10 was typically 35 to 45% narrower than by G₀W₀ in our tests."], "caution": "Some of these results are doubtful; see the notes after them.", "values": {"filled_shells": {"C 2p": {"electrons_per_atom": 2.4, "centre_eV": -5.59, "lower_mark_eV": -10.0, "upper_mark_eV": -1.3}, "H 1s": {"electrons_per_atom": 0.5, "centre_eV": -6.91, "lower_mark_eV": -10.1, "upper_mark_eV": -4.4}, "O 2p": {"electrons_per_atom": 4.9, "centre_eV": -3.44, "lower_mark_eV": -7.6, "upper_mark_eV": -1.1}, "N 2p": {"electrons_per_atom": 3.9, "centre_eV": -5.02, "lower_mark_eV": -10.4, "upper_mark_eV": -0.6}}, "shares_within_0.3_eV_of_the_valence_band_top_percent": {"N 2p": 46, "C 2p": 42, "O 2p": 10, "the rest": 1}, "shares_within_0.3_eV_of_the_conduction_band_bottom_percent": {"C 2p": 63, "N 2p": 30, "O 2p": 1, "the rest": 6}, "shares_of_the_highest_filled_state_percent": {"N 2p": 52, "C 2p": 42, "O 2p": 5, "the rest": 1}, "shares_of_the_lowest_empty_state_percent": {"C 2p": 63, "N 2p": 29, "H 1s": 1, "O 2p": 1, "the rest": 7}}, "structure": {"cell": {"a": 7.592, "b": 9.762, "c": 7.33, "beta": 102.23}, "sites": [["C", "4e", 0.0024, 0.1223, 0.24], ["C", "4e", 0.2389, 0.2408, 0.1568], ["C", "4e", 0.2453, -0.002, 0.1624], ["C", "4e", 0.3257, 0.1158, 0.1273], ["H", "4e", 0.0264, 0.5904, 0.7464], ["H", "4e", 0.2547, 0.0507, 0.6593], ["H", "4e", 0.2704, 0.6757, 0.0512], ["H", "4e", 0.2832, 0.7354, 0.3797], ["H", "4e", 0.3004, 0.6021, 0.6446], ["H", "4e", 0.4328, 0.1397, 0.5881], ["H", "4e", 0.4503, 0.1163, 0.0787], ["O", "4e", 0.1504, 0.6173, 0.2176], ["O", "4e", 0.3559, 0.7097, 0.9797], ["N", "4e", 0.079, 0.2416, 0.2094], ["N", "4e", 0.0877, 0.0007, 0.2207], ["N", "4e", 0.314, 0.1397, 0.6316]], "relaxed_in": "r²SCAN+rVV10", "starting_structure": "a measured one from the Crystallography Open Database"}, "ground_state": {"method": "r²SCAN+rVV10", "program": "our DFT code", "energy_above_hull_meV_per_atom": 94, "magnetic_order": "none"}, "notes_on_the_results": {"notes": ["What a shell has below the lowest energy that is counted, as in the 2s bands of N, O and F, is left out, so its count can be short. That limit may run through a band here, so the marks and centres of C 2p, H 1s and N 2p may depend on it.", "The remaining notes are on the crystal's structure and ground state.", "Its volume ends 5% smaller than in the measured structure from which it began. The calculation leaves out thermal and zero-point expansion."]}, "run_times": {"this_property": ["Our DFT code, r²SCAN+rVV10 single point with density of states (64 atoms, 48 k-points, 384-point k-mesh for the density of states): 3.1 min on 16 vCPUs (Intel Xeon)."]}}